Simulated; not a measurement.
{"formula": "ZnSO4", "space_group": "Pnma", "property": "vacancy", "of": {"defect": "S vacancy", "charge": 0}, "method": {"name": "r²SCAN supercell, relaxed in a fixed cell", "program": "dft", "known_error": "In 25 pure metals the vacancy's energy was 0.3 eV from the measured one on average and up to 1.1 eV off, and five vacancies other than O's in compounds with a gap were 0.2 to 1.1 eV too low; no alloy or metallic compound was checked, and of magnetic compounds only two oxides, whose O vacancies were 0.3 and 0.9 eV too high."}, "notes": ["It is in a supercell of 96 atoms that repeats every 10.9 Å.", "In the compound the chemical potential of S is at most its element's, and wherever it is lower, the vacancy costs less by as much.", "Only the neutral defect was calculated, though in a crystal with a gap a charged one may cost less.", "The remaining notes are on the crystal's structure and ground state.", "The gap in r²SCAN is typically 20 to 30% too narrow, by our tests."], "caution": "Some of these results are doubtful; see the notes after them.", "values": {"formation_energy_with_its_atom_put_in_its_element_eV": 9.07, "element_as": "orthorhombic S₈ (space group Fddd)", "change_of_net_moment_muB": 0.0}, "structure": {"cell": {"a": 8.615, "b": 6.678, "c": 4.763}, "sites": [["Zn", "4a", 0, 0, 0], ["S", "4c", 0.1785, 0.25, 0.4709], ["O", "4c", 0.1261, 0.25, 0.7676], ["O", "4c", 0.353, 0.25, 0.453], ["O", "8d", 0.125, 0.0663, 0.3331]], "relaxed_in": "r²SCAN", "starting_structure": "a measured one from the Crystallography Open Database"}, "ground_state": {"method": "r²SCAN", "program": "dft", "energy_above_hull_meV_per_atom": 0, "magnetic_order": "none"}, "notes_on_the_results": {"notes": ["Those differ slightly, which adds to the error of any difference between the runs, and can by itself fail a check.", "With no atom moved, it would take 18.37 eV in a run without spin, and perhaps far less with spin.", "Relaxing moves the nearest atoms: 4 O by between 0.74 Å inwards and 0.12 Å outwards. That counts only the distance from the site, and the whole move is up to 1.32 Å. The distances that shorten by 0.4 Å or more, to under 3.6 Å, are 2 O–O from 2.40 to 1.40 Å, 1 O–Zn from 3.36 to 2.11 Å, 1 O–O from 2.41 to 1.51 Å, 1 S–Zn from 3.39 to 2.92 Å, 1 O–Zn from 3.85 to 2.72 Å, 1 O–Zn from 3.38 to 2.81 Å and 12 more, which may include new bonds. One further Zn atom moves by 1.2 Å.", "The crystal's gap in r²SCAN is 4.84 eV, and the vacancy leaves 2.0 electrons in it, about 0.6 eV above the valence band, and 2.0 electrons in it, about 1.1 eV above the valence band.", "The vacancy is set against the supercell relaxed without it, which lies 0.07 eV under the undistorted crystal. A learned potential (PET-OMat) gave DFT its first guess. It also pushed the atoms around this vacancy to look for other minima, and the lowest that it reached in that way led DFT to a higher form. Nine further starting structures for DFT had a new bond or two between the vacancy's anions, or one anion moved into the empty site. One of the first kind gave the lowest form. Its lead over the other forms may include the crystal's own gain. Also relaxed: the same site from a starting structure with bonded anions, 0.34 eV higher (its largest move is O's 1.11 Å, its shortest new contact is O–O at 1.37 Å and its highest filled level lies about 0.9 eV above the valence band); the same site from a pushed guess, 0.36 eV higher (its largest move is O's 1.11 Å, its shortest new contact is O–O at 1.37 Å and its highest filled level lies about 0.8 eV above the valence band); the same site from a starting structure with bonded anions, 0.42 eV higher (its largest move is O's 1.22 Å, its shortest new contact is O–O at 1.32 Å and its highest filled level lies about 1.8 eV above the valence band); the same site from a starting structure with bonded anions, 0.49 eV higher; the same site from the undistorted crystal, 0.71 eV higher; the same site from a starting structure with an anion in the empty site, 0.76 eV higher; the same site from a starting structure with an anion in the empty site, 0.94 eV higher; the same site from a starting structure with an anion in the empty site, 1.06 eV higher."]}, "run_times": {"this_property": ["The learned potential PET-OMat, relaxations of a supercell with a vacancy (95 atoms, 1 defect position): 4.5 min on 16 vCPUs (AMD EPYC).", "r²SCAN relaxation in a fixed cell, 18 runs (9 k-points): from 43 s (95 atoms, 7 steps) to 3.8 min (95 atoms, spin-polarised, 14 steps) on 16 vCPUs, summing to 25 min.", "r²SCAN single point, 25 runs: from 21 s (95 atoms, 9 k-points) to 87 s (95 atoms, 9 k-points, spin-polarised) on 16 vCPUs (AMD EPYC), summing to 21 min.", "r²SCAN single point, 2 runs (24 atoms): 10 s (36 k-points) and 15 s (64 k-points) on 4 vCPUs (AMD EPYC).", "r²SCAN single point, 8 runs (95 atoms, 9 k-points, spin-polarised): 2.5 to 14 min each on 16 vCPUs (AMD EPYC), summing to 41 min.", "Together these used 24 vCPU-hours.", "Its runs, timed or not, include those on the perfect crystal, but not any shared ones behind its element's energy."]}}